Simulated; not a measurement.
{"material": "amorphous Hf₇₅Lu₂₅ oxide", "nominal_atomic_percent": {"Hf": 26.09, "Lu": 8.7, "O": 65.22}, "how_its_cells_were_made": "The learned potential PET-MAD-S 1.6 cooled 6 melts of about 100 atoms (starting temperature 4200 to 4500 K) at 93 to 300 K/ps, with its pressure corrected to DFT's, to 45% of their starting temperature, and then to 300 K in a few ps. VASP, in r²SCAN+rVV10 without spin, then relaxed each glass's atoms and volume at 0 K. Springs kept the hot anions from pairing. So fast a quench leaves more disorder than a real glass has, and the composition may really crystallise or unmix.", "cell": "Number 1 of 6. One cell's values scatter about the glass's.", "atoms_in_the_cell": {"Hf": 26, "Lu": 8, "O": 64}, "structure": {"method": "A learned potential's quench, last relaxed in r²SCAN+rVV10 by our DFT code.", "cubic_cell_side_angstrom": 10.701, "positions_angstrom": {"Hf": [[2.81, 1.35, 0.64], [7.32, 7.73, 9.81], [9.4, 10.59, 0.76], [0.11, 5.98, 1.36], [4.62, 3.25, 8.24], [9.12, 4.97, 8.1], [3.09, 5.35, 3.93], [3.42, 4.95, 0.16], [8.26, 1.19, 3.56], [2.65, 2.05, 5.86], [5.09, 2.13, 3.73], [3.72, 9.44, 3.62], [5.89, 2.32, 0.52], [5.94, 10.41, 5.74], [1.51, 5.0, 7.27], [0.09, 7.69, 9.16], [4.15, 7.21, 8.65], [0.5, 10.29, 3.75], [4.51, 10.46, 8.83], [8.57, 8.05, 2.42], [8.03, 4.99, 0.3], [7.31, 3.76, 5.5], [6.26, 7.14, 5.45], [0.23, 3.2, 10.35], [10.18, 2.01, 6.11], [5.18, 6.88, 2.19]], "Lu": [[8.12, 1.66, 8.86], [10.59, 6.18, 4.9], [2.03, 8.33, 6.35], [9.33, 9.32, 6.6], [0.8, 0.29, 8.85], [6.26, 10.23, 1.52], [2.57, 8.66, 0.89], [0.32, 3.12, 3.12]], "O": [[10.03, 1.34, 10.17], [1.0, 7.43, 0.32], [4.71, 8.81, 1.75], [10.35, 9.2, 2.23], [2.32, 10.43, 2.26], [4.24, 1.02, 5.33], [5.82, 3.6, 6.73], [0.51, 3.98, 5.66], [6.24, 2.57, 9.23], [6.94, 1.4, 5.12], [4.9, 6.17, 4.28], [2.16, 9.84, 4.85], [3.34, 3.37, 4.31], [2.04, 6.81, 8.24], [10.45, 9.5, 10.15], [6.22, 3.73, 3.91], [6.83, 7.5, 3.28], [6.17, 0.03, 7.68], [9.1, 2.91, 4.38], [2.06, 6.24, 5.53], [3.79, 1.4, 7.91], [4.24, 2.07, 1.96], [8.82, 3.57, 9.71], [4.03, 3.05, 10.43], [4.87, 0.47, 0.03], [4.08, 5.13, 8.92], [1.51, 4.8, 0.22], [5.57, 8.59, 9.43], [7.58, 0.82, 0.12], [8.68, 3.17, 7.06], [3.73, 6.98, 0.02], [6.56, 4.05, 1.06], [1.36, 2.45, 1.44], [10.4, 6.24, 7.11], [6.73, 1.65, 2.33], [6.43, 6.6, 0.64], [1.77, 2.04, 9.72], [10.13, 5.82, 9.71], [8.91, 6.79, 0.83], [1.17, 5.21, 3.07], [3.52, 9.01, 7.81], [3.99, 5.17, 2.06], [9.81, 4.17, 1.32], [3.05, 7.56, 3.01], [0.58, 9.08, 7.68], [0.29, 3.84, 8.35], [1.07, 1.6, 4.46], [1.15, 1.35, 6.98], [9.7, 6.56, 3.09], [5.37, 10.62, 3.51], [9.44, 0.59, 7.53], [9.98, 1.12, 2.4], [2.59, 10.26, 10.11], [9.63, 0.26, 4.98], [4.73, 8.76, 5.26], [8.82, 8.15, 8.5], [7.53, 5.77, 9.14], [7.83, 5.7, 5.78], [7.35, 8.91, 5.74], [8.02, 10.04, 2.82], [5.43, 6.85, 7.2], [10.68, 8.43, 5.05], [7.89, 9.01, 0.6], [2.98, 3.7, 6.97]]}}, "density": {"method": "The volume that VASP's r²SCAN+rVV10 gave after the learned potential's quench.", "known_error": "It was 4% from the measured density (root mean square) in 45 oxide glasses and dense films.", "g_per_cm3": 9.57}, "thermal_conductivity": {"method": "Calculated by the harmonic theory of Allen and Feldman, in r²SCAN+rVV10 without spin, by our plane-wave PAW DFT code. That relaxed the cell's atoms again at its volume, to 0.003 eV/Å, and found its force constants by perturbation theory, at 500 eV and Γ. They were interpolated to 4×4×4 wavevectors, with the long-ranged forces of the Born charges. A mode's diffusivity sums its couplings to the others by the heat flux, and we gave that sum's delta function a Gaussian's standard deviation of 1.1 meV, which is four spacings of the lower half of the modes. The modes have Bose–Einstein statistics, and the structure is frozen at every temperature. Anharmonicity, the long free paths of sound waves, any electrons' heat and a film's interfaces are left out.", "known_error": "It usually reads low, and it failed its check on films. For about 55 bulk oxide glasses at room temperature, it gave a median 0.8 of the measured value, and 0.65 to 1.1 for eight in ten. About a quarter of those were measured as diffusivities, which we multiplied by our own heat capacities. For 19 oxide and nitride films the median was 0.8 too, but that range was 0.5 to 1.6, and it predicted the changes between one laboratory's films no better than assuming none. In–Zn and In–Ga–Zn oxides read 0.45 to 0.75, and no oxide of Hf or Zr could be checked. Other temperatures are nearly unchecked, and the cold values can be much lower still, as Si₃N₄'s was at 100 K.", "cautions": ["Some of these results are doubtful; see the notes after them."], "at_300_k_w_per_m_k": 0.837, "along_x_y_and_z_at_300_k_w_per_m_k": [0.833, 0.859, 0.82], "by_temperature_w_per_m_k": {"100 K": 0.419, "150 K": 0.575, "200 K": 0.693, "250 K": 0.777, "300 K": 0.837, "400 K": 0.911, "500 K": 0.951, "600 K": 0.975}, "notes_on_the_results": {"cautions": ["In this cell, the Bragg reflections are near or over our limit for a glass, so there may be some crystalline order."]}}, "dielectric_response": {"method": "Perturbation theory in r²SCAN+rVV10 by our DFT code, on a shifted 2×2×2 mesh, with the ions' part from the harmonic modes at Γ. One soft mode can dominate that part in a cell.", "known_error": "These weren't themselves checked against measurements. In 356 oxide cells both constants were a median 2% above those of a method in VASP, whose static constant erred by about 25% against measured oxides. That one was 1.6 to 1.8 times too high for five of nine films with much La or Zr, and only 0.4 to 0.6 of the four highest measured constants, those of Nb₂O₅, SrTa₂O₆, LaLuO₃ and a bismuth borate.", "electronic_dielectric_constant": 4.3, "static_dielectric_constant": 19.6, "mean_born_charges_e": {"Hf": 4.92, "Lu": 3.81, "O": -2.48}}, "notes_on_the_results": {"remarks": ["2 of the 6 melts showed Bragg peaks at first, and ended amorphous only when cooled again, faster."]}, "run_times": ["r²SCAN+rVV10 relaxation, perturbation theory with a field and Allen–Feldman sums in our DFT code (98 atoms): 771 s on 16 vCPUs (AMD EPYC)."]}